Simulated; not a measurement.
{"formula": "C8H16N2O4", "space_group": "P2_1/c", "property": "effective masses", "method": {"name": "r²SCAN+rVV10 without spin–orbit coupling or phonons, as the bare bands' conductivity masses, averaged over each edge's carriers at 300 K", "program": "The DFT code and BoltzTraP2 26.3.1"}, "notes": ["A carrier's mass is the harmonic mean over directions.", "The distance to the next band is the least at one k-point, among the states within 0.1 eV of the edge.", "A density-of-states mass gives the effective density of states at 300 K, and can lie under the conductivity mass where a band isn't parabolic.", "Coordinates of k are in the reciprocal axes of the conventional cell.", "The remaining notes are on the crystal's structure and ground state.", "In a crystal of molecules, the gap in r²SCAN+rVV10 was typically 35 to 45% narrower than by G₀W₀ in our tests."], "caution": "The crystal's structure or ground state is in some doubt; see the notes after the results.", "structure": {"cell": {"a": 3.923, "b": 11.014, "c": 10.971, "beta": 95.58}, "sites": [["C", "4e", 0.0796, 0.0626, 0.0053], ["C", "4e", 0.2301, 0.1217, 0.5516], ["C", "4e", 0.2164, 0.0908, 0.1358], ["C", "4e", 0.4465, 0.7348, 0.2289], ["H", "4e", 0.0394, 0.6446, 0.9453], ["H", "4e", 0.1069, 0.6326, 0.526], ["H", "4e", 0.2743, 0.6626, 0.1926], ["H", "4e", 0.2844, 0.0714, 0.9451], ["H", "4e", 0.2694, 0.0777, 0.465], ["H", "4e", 0.3195, 0.0636, 0.6289], ["H", "4e", 0.631, 0.7541, 0.1633], ["H", "4e", 0.3018, 0.683, 0.7433], ["O", "4e", 0.1855, 0.0226, 0.2234], ["O", "4e", 0.4314, 0.2313, 0.5526], ["N", "4e", 0.3798, 0.198, 0.1543]], "relaxed_in": "r²SCAN+rVV10", "starting_structure": "a measured one from the Crystallography Open Database"}, "values": {"electron_mass_mₑ": 18, "electron_masses_by_direction_mₑ": {"at 2° from a": 14, "at 2° from the normal to the ab plane": 21, "along b": 21}, "electron_density_of_states_mass_mₑ": 13, "effective_density_of_conduction_states_at_300_K_per_cm3": 1.2e+21, "conduction_bottom_at": "zone-boundary point k = (0.5, 0, 0)", "distance_to_the_next_conduction_band_eV": 0.0, "hole_mass_mₑ": 31, "hole_masses_by_direction_mₑ": {"along b": 23, "at 33° from the normal to the bc plane": 31, "at 14° from [10−1]": 47}, "hole_density_of_states_mass_mₑ": 21, "effective_density_of_valence_states_at_300_K_per_cm3": 2.5e+21, "valence_top_at": "near k = (0.5, 0.28, 0)", "distance_to_the_next_valence_band_eV": 0.0}, "ground_state": {"method": "r²SCAN+rVV10", "program": "dft", "energy_above_hull_meV_per_atom": 281, "magnetic_order": "none"}, "notes_on_the_results": {"notes": ["The valence band comes within 0.02 eV of its top at the zone-boundary point k = (0.5, 0, 0) too.", "The remaining notes are on the crystal's structure and ground state.", "Its volume ends 10% smaller and its cell's a ends 8% shorter than in the measured structure from which it began. The calculation leaves out thermal and zero-point expansion."], "on_the_method": {"known_error": "We have no test on crystals of molecules or on bands as narrow as its electrons' and holes', whose masses depend strongly on the functional, and whose real carriers often hop as small polarons."}}, "run_times": {"this_property": ["r²SCAN+rVV10 single point with band energies, 6 runs (60 atoms, 20 k-points): from 10 s (bands at 12 k-points) to 1.7 min (bands at 320 k-points) on 16 vCPUs (Intel Xeon), summing to 3.6 min.", "BoltzTraP2, band interpolation and Boltzmann transport (60 atoms, 11 bands, 275 irreducible k-points): 5 s on 4 vCPUs (AMD EPYC).", "Together these used 58 vCPU-minutes."]}}